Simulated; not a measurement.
{"step": "CH2C* → CH2* + C*", "face": "Mo₅Si₃(110)", "about": "Part of a network of reactions for the thermal atomic layer deposition of Mo5Si3 on itself. The slab was cut from the crystal at rev-vdW-DF2's lattice (a = 9.661, c = 4.905 Å), and is 6.8 Å thick, with its lowest 39% of atoms held and Si outermost. In rev-vdW-DF2 it had the lowest surface energy of 18 endings of 3 low-index faces that aren't polar, each in its smallest cell, at chemical potentials midway between those of the film's equilibria with its two neighbouring solids. In rev-vdW-DF2's tests of this slab with Cl, CO and an adatom, a finer k-mesh than the energies' moved an energy of adsorption by up to 0.01 eV (0.7%), a wider cell (where the site was the same) by 0.010 eV (0.5%), and more held layers by 0.11 eV (5.8%), where the percentages are of those energies' mean size.", "method": "Plane-wave PAW DFT in our DFT code. rev-vdW-DF2 made the structures and vibrations, from starts that learned potentials proposed, and r²SCAN+rVV10, optB88-vdW and RPBE are single points on those structures. optB88-vdW is close kin to rev-vdW-DF2, so their agreement shows little, and RPBE has no dispersion, so it binds large fragments too weakly. A star marks what is adsorbed. Each fragment is alone in its cell on a clean face, where a film that grows is crowded and rough. Energies are electronic, with no zero-point energy unless they say so. The slab is Mo30Si24, with its lowest 21 atoms held, in a cell of 1.01 nm² by 22.5 Å, with a dipole correction. Its k-mesh is 2×2 shifted for structures and 3×3 for energies, which are extrapolated from a Gaussian smearing of 0.2 eV. Each energy had a search for lower electronic states. rev-vdW-DF2's also tested for a magnet, and the other methods have spin only where it found one. Wavenumbers are with the slab held still, so by the reduced mass the stretch of a bond to one of its atoms is too low, by up to about half where that atom is much the lighter. Reactants and products are each at their lowest found, and apart, from runs that aren't among those timed here. Atoms count as bonded within 1.22 times the sum of their covalent radii plus 0.1 Å, and hollows of different stacking aren't told apart.", "search": "The learned potential PET-MAD began 18 scans and 40 guesses with the bonds half made, and refined the lowest, which it also tried at 24 other places. Another learned potential climbed from 32 copies of the lowest tops. DFT tried 2 of the lowest paths, and a lower one may exist. Moves between sites and conformers are taken to be faster than the step. One calculator jumped between all these structures, which is the likely cause of any warning on its trajectory's energy.", "known_errors": ["Against 15 barriers of small molecules on Ru, Rh, Ir and NiAl, derived from measurements (three are those of functionals that match molecular beams, one of them RPBE), the mean absolute error was 0.41 eV (46% of the mean size) in rev-vdW-DF2, 0.50 (55%) in r²SCAN+rVV10, 0.35 (39%) in optB88-vdW and 0.16 (18%) in RPBE. On average rev-vdW-DF2 put the 7 from the gas 0.56 eV (77%) too low, the 5 splittings on the surface 0.29 eV (31%) too low and the 3 recombinations 0.28 eV (22%) too high. In rev-vdW-DF2, 29 differences between them of over 0.2 eV (0.87 on average) were 58% off, and 86% had the right sign. So rev-vdW-DF2 missed our pass mark (0.2 eV and 25%, with differences under 50% off and 85% right in sign). RPBE met it. Trends between faces are barely tested. No measured case had a halogen, a precursor or a large ligand, or was on Mo or a silicide.", "A random 162 steps were searched again on PET-MAD alone, about three times as hard and from another seed. In rev-vdW-DF2 its top was over 0.1 eV lower (about 14% of a typical barrier) in 24, and that much higher in 11. Only 10 of the lower ones were converged saddles that lead to the products, and those were at most 0.5 eV lower.", "As a test of the program alone, VASP made r²SCAN+rVV10 single points on the same structures for 1099 steps of smaller fragments without spin. Its barriers differed from our DFT code's by a mean 0.004 eV (0.6% of their mean size), and by at most 0.03."], "outcome": "The top is a saddle that was converged on DFT's forces, with a negative curvature along its mode. DFT relaxations from its two sides gave the structures before and after it. Those could stop at 0.05 eV/Å, so either may be a shelf and no true minimum.", "top_above_the_reactants_eV": {"rev-vdW-DF2": 1.65, "r²SCAN+rVV10": 1.75, "optB88-vdW": 1.68, "RPBE": 1.79, "range": "0.14 eV, 8% of their mean size (0.10 eV without RPBE)"}, "reaction_energy_eV": {"rev-vdW-DF2": 0.8, "r²SCAN+rVV10": 0.77, "optB88-vdW": 0.78, "RPBE": 0.8, "range": "0.03 eV, 4% of their mean size (0.03 eV without RPBE)", "signs": "agree"}, "rates": {"about": "By transition-state theory, at kT/h over the highest in free energy of the top and the two sides, with no tunnelling, diffusion or count of equivalent paths. Where two fragments meet, a constant is per site, and is to be multiplied by both coverages. The adsorbate's atoms vibrate harmonically on a rigid slab, with imaginary modes and those under 50 cm⁻¹ raised to that, which understates the entropy of what is loosely bound.", "°C": [200, 300, 400], "forward": {"rev-vdW-DF2_zero_point_change_to_the_top_eV": -0.07, "rev-vdW-DF2_prefactor_over_the_top_at_300_°C_per_s": "5.7e+12", "log10_rate_constant_per_s": {"rev-vdW-DF2": [-4.1, -1.1, 1.0], "r²SCAN+rVV10": [-5.2, -2.0, 0.2], "optB88-vdW": [-4.4, -1.3, 0.8], "RPBE": [-5.6, -2.3, -0.1], "range": [1.5, 1.2, 1.1], "range_without_RPBE": [1.1, 0.9, 0.8]}}, "backward": {"rev-vdW-DF2_zero_point_change_to_the_top_eV": -0.02, "rev-vdW-DF2_prefactor_over_the_top_at_300_°C_per_s": "5.4e+12", "log10_rate_constant_per_s": {"rev-vdW-DF2": [3.9, 5.4, 6.5], "r²SCAN+rVV10": [2.4, 4.3, 5.5], "optB88-vdW": [3.4, 5.1, 6.2], "RPBE": [2.4, 4.2, 5.5], "range": [1.5, 1.2, 1.0], "range_without_RPBE": [1.5, 1.1, 1.0]}}}, "in_rev-vdW-DF2": {"apart": {"CH2C*": "C to 1 Mo and 2 Si; C to 1 Mo", "CH2*": "C to 2 Si", "C*": "C to 2 Mo and 1 Si"}, "along_the_path": {"before": {"eV_against_the_top_on_the_structures_mesh": -1.61, "parting_C1–C2_Å": 1.39, "bonded": "C to 2 Mo and 1 Si; C to 1 Mo"}, "top": {"eV_against_the_top_on_the_structures_mesh": 0.0, "parting_C1–C2_Å": 2.2, "bonded": "C to 2 Mo and 1 Si; C to 1 Mo and 1 Si"}, "after": {"eV_against_the_top_on_the_structures_mesh": -0.07, "parting_C1–C2_Å": 2.59, "bonded": "C to 2 Mo and 1 Si; C to 1 Mo and 1 Si"}}, "at_the_top": {"bonds_to_the_slab_Å": {"C1–Si(s)": [1.89], "C1–Mo(s)": [2.0, 2.03], "C2–Si(s)": [1.88], "C2–Mo(s)": [2.35]}, "own_bonds_Å": {"C2–H3": 1.1, "C2–H4": 1.09}, "bader_charge_e": -2.04, "bader_charges_e": {"C1": -1.3, "C2": -0.85, "H3": 0.06, "H4": 0.06}, "work_function_eV": {"clean": 4.92, "with_it": 4.75}, "d_band_centre_of_the_bonded_atoms_when_clean_eV": -0.32, "largest_move_of_a_slab_atom_Å": 0.16, "wavenumbers_cm-1": "212i 275 378 500 550 580 690 798 877 1331 2973 3082", "structure_Å": "C1 0.00 0.00 0.17; C2 1.31 1.44 1.19; H3 0.33 1.79 1.55; H4 1.85 0.88 1.96; Si(s) -1.18 1.08 -0.83; Mo(s) 1.66 0.37 -0.88; Mo(s) -0.23 -1.72 -0.88; Si(s) 2.18 2.72 0.12"}}, "run_times": ["a search for a fragment's poses with the learned potential PET-MAD (58 atoms): 148 s on 16 vCPUs (Intel Xeon).", "a search for a step's saddles with the learned potential PET-MAD (58 atoms): 578 s on 16 vCPUs (AMD EPYC).", "rev-vdW-DF2 search for a saddle and its ends in our DFT code, with the learned potential PET-MAD choosing the steps (58 atoms): 722 s on 16 vCPUs (Intel Xeon).", "rev-vdW-DF2 relaxation of a slab in our DFT code (54 atoms): 20 s on 16 vCPUs (AMD EPYC).", "rev-vdW-DF2 single point on a slab in our DFT code, with a search for lower electronic states, 3 runs (54 to 58 atoms): 14 to 176 s each on 16 vCPUs (AMD EPYC, Intel Xeon).", "r²SCAN+rVV10 single point on a slab in our DFT code, with a search for lower electronic states, 2 runs (54 to 58 atoms): 104 to 105 s each on 16 vCPUs (AMD EPYC, Intel Xeon).", "optB88-vdW single point on a slab in our DFT code, with a search for lower electronic states, 2 runs (54 to 58 atoms): 19 to 78 s each on 16 vCPUs (AMD EPYC, Intel Xeon).", "RPBE single point on a slab in our DFT code, with a search for lower electronic states, 2 runs (54 to 58 atoms): 16 to 46 s each on 16 vCPUs (AMD EPYC, Intel Xeon).", "searches for saddles and their ends with a learned potential, and not DFT (58 atoms): 20 s on one shared H100.", "rev-vdW-DF2 force constants of an adsorbate by finite differences in our DFT code (58 atoms): 359 s on 16 vCPUs (Intel Xeon)."]}